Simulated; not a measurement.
{"formula": "Bi2HgO4", "space_group": "C2/m", "property": "spin–orbit splittings at the band edges", "method": {"name": "r²SCAN with spin–orbit coupling", "program": "dft", "known_error": "In our tests on 11 semiconductors with no atom heavier than tellurium, r²SCAN's split-off energies were typically 5% under the measured ones (in Carrier and Wei, arXiv:cond-mat/0403409), while its gaps are usually too narrow, and its spin splittings have had only one test against measurement (Sakano et al., arXiv:1205.3005)."}, "notes": ["The bands, and so the gap, were made self-consistent with spin–orbit coupling, with no atom moved.", "The crystal has an inversion, which with time reversal keeps every level twofold, so no band's spins are split.", "Coordinates of k are in the reciprocal axes of the conventional cell.", "The remaining notes are on the crystal's structure and ground state.", "Without spin–orbit coupling, a wide gap in r²SCAN+rVV10 of an oxide of Bi is typically within about 10% of the measured edge of absorption.", "With spin–orbit coupling a gap in r²SCAN+rVV10 is usually too narrow, so it needn't be nearer the real one than the gap without."], "structure": {"cell": {"a": 12.723, "b": 3.491, "c": 11.885, "beta": 119.63}, "sites": [["Bi", "4i", 0.2104, 0, 0.3553], ["Bi", "4i", 0.3458, 0, 0.1453], ["Hg", "2a", 0, 0, 0], ["Hg", "2c", 0, 0, 0.5], ["O", "4i", 0.0252, 0, 0.8443], ["O", "4i", 0.1665, 0, 0.654], ["O", "4i", 0.2979, 0, 0.9454], ["O", "4i", 0.3474, 0, 0.5593]], "relaxed_in": "r²SCAN+rVV10", "starting_structure": "a calculated one, made by putting other elements into a structure from the Materials Project or the Crystallography Open Database and relaxing it with the learned potential PET-OMat"}, "values": {"r²SCAN_gap_without_the_coupling_eV": 2.36, "r²SCAN_gap_with_the_coupling_eV": 2.15, "valence_top_at": "zone-boundary point k = (0.5, 0.5, 0)", "conduction_bottom_at": "near k = (0.69, 0, −0.06)", "valence_spin_splitting_meV": 0, "valence_spin_splitting_coefficient_α_eV_Å": 0, "conduction_spin_splitting_meV": 0, "conduction_spin_splitting_coefficient_α_eV_Å": 0}, "ground_state": {"method": "r²SCAN+rVV10", "program": "dft", "energy_above_hull_meV_per_atom": 12, "magnetic_order": "none"}, "notes_on_the_results": {"notes": ["Without the coupling, neither edge is a threefold level that lies clear of the other bands, so no split-off energy is given."]}, "run_times": {"this_property": ["r²SCAN single point (14 atoms, 48 k-points): 6 s on 4 vCPUs (AMD EPYC).", "r²SCAN single point (14 atoms, 225 k-points): 6 s on 16 vCPUs (AMD EPYC).", "r²SCAN single point with band energies (14 atoms, 48 k-points, bands at 100 k-points): 9 s on 16 vCPUs (AMD EPYC).", "r²SCAN single point with band energies, 2 runs (14 atoms, 48 k-points): 9 s (bands at 35 k-points) and 11 s (bands at 50 k-points) on 4 vCPUs (AMD EPYC).", "r²SCAN+SOC single point with band energies (14 atoms, 48 k-points, with a search for the band edges over many further k-points): 18 s on 16 vCPUs (AMD EPYC).", "Together these used 11 vCPU-minutes."]}}